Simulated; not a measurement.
{"formula": "ZrAuGa2", "space_group": "P4/mmm", "property": "relaxed structure and formation energy", "method": {"name": "r²SCAN", "program": "our DFT code", "known_error": "On alloys and other crystals with few anions or none in our tests, it missed measured formation enthalpies by 0.05 eV per atom and volumes by 1.5% on average. Its competing phases and elements may have used any of our builds. Put on one zero, their energies agreed within 0.13 meV per atom in nine of ten, but about one magnetic run in fifty ended in another state."}, "notes": ["A learned potential took the relaxation's first steps, and DFT finished it. No distortion of lower symmetry was looked for, except any that an order of spins or orbitals brings, so the crystal may be unstable against one.", "The values with spin–orbit coupling rest on a further run, with no atom moved. All the others leave it out. In our tests on six compounds, our DFT code and VASP differed by 0.01 eV per atom on average in the coupling's effect on the formation energy.", "The hull is built from a list of measured and predicted phases of these elements, in the same method. Most of those were relaxed by a learned potential and then loosely by DFT, which in a few left the potential's cell as it was.", "In our tests the cohesive energies of 22 transition metals missed by 0.4 eV per atom on average, and a compound carries its elements' errors in proportion.", "The states at the Fermi level are averaged over about 0.1 eV.", "The formation energy is relative to ω-Zr (lower in r²SCAN than its usual form), fcc Au and α-Ga.", "Our list of phases has no other structure of this formula, so none was compared."], "values": {"formation_energy_eV_per_atom": -0.555, "energy_above_hull_meV_per_atom": 1, "cohesive_energy_eV_per_atom": 4.25, "band_gap_eV": 0.0, "states_at_fermi_level_per_eV_per_atom": 0.33, "unenhanced_sommerfeld_coefficient_mJ_per_K2_per_mol_of_atoms": 0.78, "density_g_per_cm3": 10.17, "volume_Å3_per_atom": 17.46, "magnetic_order": "none", "formation_energy_with_spin_orbit_eV_per_atom": -0.567, "band_gap_with_spin_orbit_eV": 0.0, "states_at_fermi_level_with_spin_orbit_per_eV_per_atom": 0.33, "dimensions_of_bonding": 3, "is_polar": false, "nearest_neighbours_Å": {"Au–Ga": 2.89, "Zr–Ga": 2.89}, "neighbours": {"Zr": "8 Ga at 2.89 Å and 4 Au at 2.97 Å [cuboctahedron]", "Au": "8 Ga at 2.89 Å and 4 Zr at 2.97 Å [cuboctahedron]", "Ga": "4 Zr at 2.89 Å, 4 Au at 2.89 Å and 4 Ga at 2.97 Å [cuboctahedron]"}, "shortest_distances_of_other_pairs_Å": {"Zr–Zr": 3.97, "Au–Au": 3.97}, "lowest_mixture_of_other_formulas": [{"formula": "ZrAuGa", "space_group": "P-6m2", "share_of_atoms": 0.5, "formation_energy_eV_per_atom": -0.68, "structure_is_from": "the Materials Project"}, {"formula": "AuGa2", "space_group": "Fm-3m", "share_of_atoms": 0.25, "formation_energy_eV_per_atom": -0.225, "structure_is_from": "the Materials Project"}, {"formula": "ZrGa2", "space_group": "Imma", "share_of_atoms": 0.25, "formation_energy_eV_per_atom": -0.642, "structure_is_from": "our own calculations"}], "energy_above_that_mixture_meV_per_atom": 1}, "structure": {"cell": {"a": 4.195, "c": 3.968}, "sites": [["Zr", "1a", 0, 0, 0], ["Au", "1c", 0.5, 0.5, 0], ["Ga", "2e", 0, 0.5, 0.5]], "relaxed_in": "r²SCAN", "before_relaxation": {"source": "a calculated one from the Open Quantum Materials Database", "space_group": "P4/mmm", "cell": {"a": 4.223, "c": 4.004}, "sites": [["Zr", "1a", 0, 0, 0], ["Au", "1c", 0.5, 0.5, 0], ["Ga", "2e", 0, 0.5, 0.5]]}}, "notes_on_the_results": {"notes": ["The ZrGa₂ in the mixture lies 26 meV per atom below a measured form, which is in space group Cmmm (COD 1522709).", "The relaxed crystal is itself among the listed phases, one from OQMD.", "No lower state came from starting with parallel or opposed spins."]}, "run_times": {"relaxation_and_ground_state": ["The learned potential PET-MAD, first guess at the structure, which DFT may not use (4 atoms): 10 s on 4 vCPUs (AMD EPYC).", "Our DFT code, r²SCAN single point, 10 runs: from 6 s (4 atoms, 432 k-points, light settings) to 16 s (8 atoms, 216 k-points, spin-polarised, light settings) on 4 vCPUs (AMD EPYC), summing to 94 s.", "Our DFT code, r²SCAN relaxation (4 atoms, 588 k-points, 6 steps): 10 s on 4 vCPUs (AMD EPYC).", "Our DFT code, r²SCAN relaxation (4 atoms, 2,904 k-points, 5 steps): 10 s on 16 vCPUs (AMD EPYC).", "Our DFT code, r²SCAN single point with band energies (4 atoms, 600 k-points, bands at 283 k-points): 11 s on 4 vCPUs (AMD EPYC).", "Our DFT code, r²SCAN single point with density of states (4 atoms, 2,000 k-points): 12 s on 4 vCPUs (AMD EPYC).", "Our DFT code, r²SCAN+SOC single point with density of states (4 atoms, 2,000 k-points): 14 s on 16 vCPUs (AMD EPYC).", "Together these used 16 vCPU-minutes."]}}